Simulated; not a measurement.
{"formula": "CaNbO3", "space_group": "Pnma", "property": "vacancy", "of": {"defect": "Ca vacancy", "charge": 0}, "method": {"name": "r²SCAN supercell, relaxed in a fixed cell", "program": "dft", "known_error": "In 25 pure metals the vacancy's energy was 0.3 eV from the measured one on average and up to 1.1 eV off; no alloy or metallic compound was checked, and of magnetic compounds only two oxides, whose O vacancies were 0.3 and 0.9 eV too high."}, "notes": ["It is in a supercell of 80 atoms that repeats every 11.0 Å.", "In the compound the chemical potential of Ca is at most its element's, and wherever it is lower, the vacancy costs less by as much."], "structure": {"cell": {"a": 5.649, "b": 7.874, "c": 5.497}, "sites": [["Ca", "4c", 0.0514, 0.25, 0.4906], ["Nb", "4a", 0, 0, 0], ["O", "4c", 0.4748, 0.25, 0.5845], ["O", "8d", 0.2044, 0.5444, 0.7001]], "relaxed_in": "r²SCAN", "starting_structure": "a calculated one from the Materials Project"}, "values": {"formation_energy_with_its_atom_put_in_its_element_eV": 2.01, "the_same_with_no_atom_moved_eV": 2.99, "element_as": "fcc Ca (space group Fm-3m)", "change_of_net_moment_muB": 0.0}, "ground_state": {"method": "r²SCAN", "program": "dft", "energy_above_hull_meV_per_atom": 62, "magnetic_order": "none"}, "notes_on_the_results": {"notes": ["Relaxing moves the nearest atoms: 8 O by 0.12 Å outwards on average.", "The final run's finer k-points raised the vacancy's energy by 0.18 eV, which is included. A learned potential (PET-OMat) gave DFT its first guess, and found no other low minimum by pushing the atoms around this vacancy."]}, "run_times": {"this_property": ["The learned potential PET-OMat, relaxations of a supercell with a vacancy (79 atoms, 1 defect position): 50 s on 16 vCPUs (Intel Xeon).", "r²SCAN relaxation in a fixed cell, 2 runs (16 k-points, 4 steps): 41 s (79 atoms) and 61 s (80 atoms) on 16 vCPUs (AMD EPYC).", "r²SCAN single point, 5 runs: from 25 s (20 atoms, 576 k-points) to 3.5 min (79 atoms, 144 k-points) on 16 vCPUs (AMD EPYC), summing to 7.2 min.", "r²SCAN single point (20 atoms, 64 k-points): 14 s on 4 vCPUs (AMD EPYC).", "Together these used 2.6 vCPU-hours.", "Its runs, timed or not, include those on the perfect crystal, but not any shared ones behind its element's energy."]}}